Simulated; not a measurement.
{"material": "In(101) on Al-ended Ti₃AlC₂(0001) (312 MAX structure)", "family": "metal films on conducting carbides and nitrides", "design": {"metal": "In(101)", "substrate": "Ti3AlC2(0001):Al"}, "interface": "In(101) on Al-ended Ti₃AlC₂(0001) (312 MAX structure)", "metal_structure": "body-centred tetragonal", "model": "A clean film on a clean face, at 0 K. It is strained to a common cell with at least six of its atoms to a layer, and never to a smaller one or a multiple of that, even where the two lattices match, so it usually meets the face at many different sites. The work of adhesion is the work to part them, or twice the metal's surface energy if that is less. The contact angle follows from it by the Young–Dupré equation.", "method": "r²SCAN+rVV10 with PAW at 450 eV, in the DFT code. The learned potential PET-MAD searched for the face's reconstruction and the film's placing, and DFT relaxed the lowest that it found, with the ceramic's lower half held and the film's outer layers rigid. There is no dipole correction. Each material's crystal and surface energy, and an insulator's band edges, were calculated once beforehand, and aren't among this design's timed runs.", "check_against_measurements": {"summary": "The work of adhesion was compared with published wetting, mostly read at second hand (Samsonov 1980, Xiao 1996, Nicholas 1998, Frage 2002, and others). Nearly all is of liquid drops, whose works were divided by 0.78, the median ratio of the liquids' measured tensions to the calculated surface energies. Only six pairs on these crystals were scored, too few for a verdict. Changes between Ag, Cu, Co and Ni on TiN were 0.89 J/m² off, against 1.68 for predicting none. The one change of substrate was 2.7 J/m² off, against a single doubtful angle for Co on ZrN, so the least change is supported only for a change of metal. On TiN and TiC, Ag, Cu, Co and Sn came out 0.5 to 1.2 J/m² too high. Pairs that reacted in the laboratory or were disputed were left out, though some are allowed here, such as Co on TiC. The angle was not scored, and the height is unchecked. Those six are all on the rock salt structure. Two that were found later, Cu on Mo₂C and Ag on Ti₂SnC, were missed by 0.1 and 0.2 J/m². The second was calculated to wet fully, so its value is just twice silver's surface energy. The other structures are unchecked, as are films of Sb, Bi and compounds.", "properties": {"work of adhesion": {"bar": "missed, with an error in a change of 1.30 J/m² where at most 0.45 was allowed, on 4 independent changes where 8 were needed", "least_change_taken_as_resolved": "1.5 J/m²"}}}, "warnings": ["This face's ending names its highest atoms, or an ionic crystal's highest cation, which needn't make up its whole outer plane."], "work_of_adhesion_J_per_m2": 1.03, "work_to_part_J_per_m2": 1.56, "work_to_part_before_sides_relax_J_per_m2": 1.61, "work_to_part_by_PET_MAD_J_per_m2": 1.24, "given_back_as_sides_relax_J_per_m2": {"film": 0.04, "ceramic": 0.01}, "contact_angle_degrees": 0, "metal_surface_energy_J_per_m2": 0.52, "ceramic_surface_energy_mean_of_both_faces_J_per_m2": 2.29, "first_layer_above_highest_ceramic_atom_angstrom": 2.56, "first_layer_to_nearest_ceramic_atom": {"In–Ti": {"least_angstrom": 4.62, "mean_angstrom": 4.95, "film_atoms": 7, "film_atoms_near_the_least": 3, "near_means_within_angstrom": 0.35}, "In–C": {"least_angstrom": 5.81, "mean_angstrom": 6.01, "film_atoms": 7, "film_atoms_near_the_least": 5, "near_means_within_angstrom": 0.35}, "In–Al": {"least_angstrom": 2.81, "mean_angstrom": 2.87, "film_atoms": 7, "film_atoms_near_the_least": 7, "near_means_within_angstrom": 0.35}}, "in_the_top_angstrom_of_a_cell_of_the_bare_face": "1 Al", "area_angstrom2": 65.0, "film_principal_strains": [0.0413, -0.0607], "angle_as_laid_between_film_shortest_in_plane_bond_and_face_shortest_repeat_degrees": 30.0, "k_mesh": [4, 3, 1], "crystals": ["Ti₃AlC₂ is indexed in P63/mmc, with a = 3.064 Å, c = 18.600 Å, as DFT relaxed it. It started from the Materials Project's entry mp-3747, which PET-MAD relaxed first."], "structure_relaxed_by_PET_MAD": {"cell_angstrom": [[-3.064, -5.307, 0.0], [10.724, -2.653, 0.0], [0.0, 0.0, 38.129]], "elements": ["Ti", "Ti", "Ti", "Ti", "Ti", "Ti", "Ti", "Ti", "C", "C", "C", "C", "C", "C", "C", "C", "Ti", "Ti", "Ti", "Ti", "Ti", "Ti", "Ti", "Ti", "C", "C", "C", "C", "C", "C", "C", "C", "Ti", "Ti", "Ti", "Ti", "Ti", "Ti", "Ti", "Ti", "Al", "Al", "Al", "Al", "Al", "Al", "Al", "Al", "Ti", "Ti", "Ti", "Ti", "Ti", "Ti", "Ti", "Ti", "C", "C", "C", "C", "C", "C", "C", "C", "Ti", "Ti", "Ti", "Ti", "Ti", "Ti", "Ti", "Ti", "C", "C", "C", "C", "C", "C", "C", "C", "Ti", "Ti", "Ti", "Ti", "Ti", "Ti", "Ti", "Ti", "Al", "Al", "Al", "Al", "Al", "Al", "Al", "Al", "In", "In", "In", "In", "In", "In", "In", "In", "In", "In", "In", "In", "In", "In", "In", "In", "In", "In", "In", "In", "In", "In", "In", "In", "In", "In", "In", "In"], "positions_angstrom": [[3.064, -3.538, 5.5], [0.0, -3.538, 5.5], [7.66, -6.191, 5.5], [1.532, -6.191, 5.5], [1.532, -0.884, 5.5], [9.192, -3.538, 5.5], [6.128, -3.538, 5.5], [4.596, -6.191, 5.5], [4.596, -4.422, 6.523], [1.532, -4.422, 6.523], [-1.532, -4.422, 6.523], [6.128, -1.769, 6.523], [3.064, -1.769, 6.523], [0.0, -1.769, 6.523], [7.66, -4.422, 6.523], [6.128, -7.076, 6.523], [6.128, -5.307, 7.852], [3.064, -5.307, 7.852], [0.0, -5.307, 7.852], [7.66, -2.654, 7.852], [4.596, -2.654, 7.852], [1.532, -2.654, 7.852], [-1.532, -2.654, 7.852], [0.0, -0.0, 7.852], [3.064, -3.538, 9.13], [-0.0, -3.538, 9.13], [7.66, -6.192, 9.13], [1.532, -6.192, 9.13], [1.532, -0.885, 9.13], [9.192, -3.538, 9.13], [6.128, -3.538, 9.13], [4.596, -6.192, 9.13], [4.596, -4.423, 10.205], [1.532, -4.423, 10.205], [-1.532, -4.423, 10.205], [6.128, -1.769, 10.205], [3.064, -1.769, 10.205], [-0.0, -1.769, 10.205], [7.66, -4.423, 10.205], [6.128, -7.076, 10.205], [6.128, -5.307, 12.492], [3.064, -5.307, 12.492], [-0.0, -5.307, 12.492], [7.66, -2.653, 12.492], [4.596, -2.653, 12.492], [1.532, -2.653, 12.492], [-1.532, -2.653, 12.492], [0.0, 0.0, 12.492], [4.599, -4.423, 14.783], [1.534, -4.423, 14.783], [-1.529, -4.423, 14.783], [6.131, -1.769, 14.783], [3.066, -1.769, 14.783], [0.003, -1.77, 14.784], [7.663, -4.423, 14.783], [6.131, -7.077, 14.783], [3.066, -3.539, 15.858], [0.003, -3.539, 15.859], [7.663, -6.193, 15.858], [1.534, -6.192, 15.858], [1.535, -0.886, 15.859], [9.195, -3.539, 15.858], [6.131, -3.539, 15.858], [4.599, -6.193, 15.858], [6.131, -5.306, 17.159], [3.065, -5.305, 17.159], [0.002, -5.305, 17.162], [7.662, -2.652, 17.159], [4.598, -2.651, 17.159], [1.535, -2.653, 17.162], [-1.529, -2.653, 17.16], [0.004, 0.001, 17.16], [4.597, -4.421, 18.443], [1.536, -4.423, 18.455], [-1.53, -4.422, 18.45], [6.13, -1.769, 18.447], [3.069, -1.768, 18.454], [0.004, -1.77, 18.448], [7.664, -4.423, 18.451], [6.133, -7.075, 18.45], [3.067, -3.534, 19.539], [0.001, -3.538, 19.543], [7.664, -6.189, 19.536], [1.539, -6.191, 19.537], [1.535, -0.882, 19.542], [9.197, -3.535, 19.534], [6.129, -3.537, 19.535], [4.596, -6.189, 19.533], [6.071, -5.288, 21.753], [3.116, -5.274, 21.774], [-0.016, -5.313, 21.762], [7.654, -2.647, 21.736], [4.614, -2.698, 21.778], [1.482, -2.63, 21.756], [9.225, -5.279, 21.776], [10.742, -2.672, 21.777], [-0.828, -8.283, 24.412], [-3.748, -10.132, 24.461], [1.742, -9.812, 24.287], [1.93, -6.349, 24.181], [4.409, -11.314, 24.186], [4.551, -7.905, 24.512], [-3.5, -6.742, 24.255], [-1.223, -5.78, 27.273], [-4.011, -7.665, 27.151], [1.423, -7.262, 27.079], [-1.393, -9.219, 27.232], [4.027, -8.853, 27.282], [1.234, -10.711, 27.192], [6.9, -6.913, 27.08], [-2.123, -7.358, 29.93], [-4.968, -9.253, 29.93], [0.503, -8.874, 29.93], [0.722, -5.462, 29.93], [3.129, -10.39, 29.93], [3.348, -6.979, 29.93], [5.974, -8.495, 29.93], [-0.2, -7.06, 32.629], [-3.045, -8.955, 32.629], [2.426, -8.576, 32.629], [-0.419, -10.471, 32.629], [5.052, -10.092, 32.629], [5.271, -6.681, 32.629], [-2.827, -5.543, 32.629]]}, "structure_relaxed_by_DFT": {"cell_angstrom": [[-3.064, -5.307, 0.0], [10.724, -2.653, 0.0], [0.0, 0.0, 38.129]], "elements": ["Ti", "Ti", "Ti", "Ti", "Ti", "Ti", "Ti", "Ti", "C", "C", "C", "C", "C", "C", "C", "C", "Ti", "Ti", "Ti", "Ti", "Ti", "Ti", "Ti", "Ti", "C", "C", "C", "C", "C", "C", "C", "C", "Ti", "Ti", "Ti", "Ti", "Ti", "Ti", "Ti", "Ti", "Al", "Al", "Al", "Al", "Al", "Al", "Al", "Al", "Ti", "Ti", "Ti", "Ti", "Ti", "Ti", "Ti", "Ti", "C", "C", "C", "C", "C", "C", "C", "C", "Ti", "Ti", "Ti", "Ti", "Ti", "Ti", "Ti", "Ti", "C", "C", "C", "C", "C", "C", "C", "C", "Ti", "Ti", "Ti", "Ti", "Ti", "Ti", "Ti", "Ti", "Al", "Al", "Al", "Al", "Al", "Al", "Al", "Al", "In", "In", "In", "In", "In", "In", "In", "In", "In", "In", "In", "In", "In", "In", "In", "In", "In", "In", "In", "In", "In", "In", "In", "In", "In", "In", "In", "In"], "positions_angstrom": [[3.064, -3.538, 5.5], [0.0, -3.538, 5.5], [7.66, -6.191, 5.5], [1.532, -6.191, 5.5], [1.532, -0.884, 5.5], [9.192, -3.538, 5.5], [6.128, -3.538, 5.5], [4.596, -6.191, 5.5], [4.596, -4.422, 6.523], [1.532, -4.422, 6.523], [-1.532, -4.422, 6.523], [6.128, -1.769, 6.523], [3.064, -1.769, 6.523], [0.0, -1.769, 6.523], [7.66, -4.422, 6.523], [6.128, -7.076, 6.523], [6.128, -5.307, 7.852], [3.064, -5.307, 7.852], [0.0, -5.307, 7.852], [7.66, -2.654, 7.852], [4.596, -2.654, 7.852], [1.532, -2.654, 7.852], [-1.532, -2.654, 7.852], [0.0, -0.0, 7.852], [3.064, -3.538, 9.13], [-0.0, -3.538, 9.13], [7.66, -6.192, 9.13], [1.532, -6.192, 9.13], [1.532, -0.885, 9.13], [9.192, -3.538, 9.13], [6.128, -3.538, 9.13], [4.596, -6.192, 9.13], [4.596, -4.423, 10.205], [1.532, -4.423, 10.205], [-1.532, -4.423, 10.205], [6.128, -1.769, 10.205], [3.064, -1.769, 10.205], [-0.0, -1.769, 10.205], [7.66, -4.423, 10.205], [6.128, -7.076, 10.205], [6.128, -5.307, 12.492], [3.064, -5.307, 12.492], [0.0, -5.307, 12.492], [7.66, -2.653, 12.492], [4.596, -2.653, 12.492], [1.532, -2.653, 12.492], [-1.532, -2.653, 12.492], [0.0, 0.0, 12.492], [4.595, -4.424, 14.778], [1.53, -4.424, 14.779], [-1.533, -4.424, 14.779], [6.127, -1.77, 14.778], [3.062, -1.77, 14.779], [-0.001, -1.77, 14.779], [7.659, -4.424, 14.779], [6.127, -7.077, 14.779], [3.063, -3.539, 15.851], [-0.0, -3.54, 15.852], [7.66, -6.193, 15.851], [1.531, -6.193, 15.851], [1.532, -0.886, 15.853], [9.192, -3.54, 15.852], [6.128, -3.539, 15.851], [4.595, -6.193, 15.851], [6.128, -5.31, 17.142], [3.062, -5.309, 17.142], [-0.001, -5.309, 17.144], [7.659, -2.656, 17.14], [4.595, -2.655, 17.142], [1.531, -2.656, 17.143], [-1.533, -2.656, 17.144], [-0.0, -0.001, 17.144], [4.593, -4.424, 18.424], [1.529, -4.428, 18.431], [-1.536, -4.423, 18.432], [6.124, -1.771, 18.426], [3.065, -1.769, 18.43], [-0.002, -1.771, 18.428], [7.659, -4.428, 18.429], [6.129, -7.077, 18.429], [3.062, -3.538, 19.504], [-0.0, -3.541, 19.51], [7.659, -6.193, 19.516], [1.533, -6.195, 19.515], [1.532, -0.889, 19.508], [9.191, -3.539, 19.504], [6.128, -3.542, 19.502], [4.592, -6.196, 19.499], [6.059, -5.282, 21.717], [3.135, -5.251, 21.742], [-0.042, -5.3, 21.736], [7.644, -2.65, 21.72], [4.593, -2.743, 21.744], [1.509, -2.636, 21.732], [9.251, -5.284, 21.748], [10.753, -2.706, 21.749], [-0.881, -8.308, 24.444], [-3.77, -10.2, 24.463], [1.684, -9.88, 24.23], [1.892, -6.395, 24.113], [4.391, -11.356, 24.126], [4.517, -7.943, 24.53], [-3.536, -6.763, 24.243], [-1.218, -5.795, 27.283], [-4.018, -7.655, 27.125], [1.442, -7.249, 27.051], [-1.385, -9.222, 27.279], [4.04, -8.819, 27.328], [1.248, -10.704, 27.136], [6.943, -6.881, 27.07], [-2.108, -7.34, 29.926], [-4.953, -9.236, 29.926], [0.518, -8.856, 29.926], [0.737, -5.445, 29.926], [3.144, -10.373, 29.926], [3.363, -6.961, 29.926], [5.989, -8.477, 29.926], [-0.185, -7.042, 32.625], [-3.03, -8.937, 32.625], [2.441, -8.558, 32.625], [-0.404, -10.454, 32.625], [5.067, -10.075, 32.625], [5.286, -6.663, 32.625], [-2.811, -5.526, 32.625]]}, "work_of_adhesion_is_capped": "The calculated work to part is larger than the metal's own work of cohesion, so the work of adhesion is the latter. The work to part is the interface's, and a margin of under about 0.1 J/m² doesn't settle which would break first.", "run_times": ["search of a film's placings with PET-MAD (124 atoms): 85 s on 16 vCPUs (AMD EPYC).", "r²SCAN+rVV10 relaxation of a slab, 5 runs (28 to 124 atoms): 45 to 360 s each on 16 vCPUs (AMD EPYC, Intel Xeon)."]}